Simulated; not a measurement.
{"formula": "Mn3FeSn2(PO4)6", "space_group": "P1", "property": "effective masses", "method": {"name": "r²SCAN+U without spin–orbit coupling or phonons, as the bare bands' conductivity masses, averaged over each edge's carriers at 300 K", "program": "The DFT code and BoltzTraP2 26.3.1"}, "notes": ["A carrier's mass is the harmonic mean over directions.", "The distance to the next band is the least at one k-point, among the states within 0.1 eV of the edge.", "A density-of-states mass is that of one band with both spins which would hold as many carriers.", "The moments are held in their order, which a real crystal may have lost at 300 K. Another order, even of nearly the same energy, can halve or double a heavy mass.", "These masses can depend strongly on the U, and with the same U two codes differed by a quarter in one of our tests. Real carriers in such a crystal may hop as small polarons, which are left out.", "Coordinates of k are in the reciprocal axes of the conventional cell.", "The remaining notes are on the crystal's structure and ground state.", "In our tests on oxides, the gap in r²SCAN with a U missed measured ones by 0.5 eV on average, and was about as often too wide as too narrow.", "r²SCAN+U can choose the wrong magnetic order, or give one to a crystal that really has none.", "With a U, an order of the d orbitals can distort a crystal far more than it really does."], "caution": "Some of these results are doubtful; see the notes after them.", "structure": {"cell": {"a": 8.388, "b": 8.443, "c": 8.511, "alpha": 61.75, "beta": 62.19, "gamma": 62.35}, "sites": [["Mn", "1a", 0, 0, 0], ["Mn", "1a", 0.1825, 0.2035, 0.182], ["Mn", "1a", 0.4858, 0.5003, 0.4937], ["Fe", "1a", 0.6892, 0.7024, 0.69], ["Sn", "1a", 0.3391, 0.3499, 0.3409], ["Sn", "1a", 0.8407, 0.8522, 0.8445], ["P", "1a", 0.093, 0.7931, 0.403], ["P", "1a", 0.2875, 0.6016, 0.8923], ["P", "1a", 0.4021, 0.1019, 0.7824], ["P", "1a", 0.59, 0.8986, 0.2962], ["P", "1a", 0.7836, 0.4106, 0.0893], ["P", "1a", 0.8837, 0.3063, 0.5938], ["O", "1a", 0.0286, 0.8166, 0.2541], ["O", "1a", 0.086, 0.2948, 0.4446], ["O", "1a", 0.0857, 0.7554, 0.91], ["O", "1a", 0.1598, 0.9466, 0.3666], ["O", "1a", 0.2512, 0.0368, 0.8075], ["O", "1a", 0.251, 0.5898, 0.424], ["O", "1a", 0.2764, 0.4541, 0.0954], ["O", "1a", 0.3206, 0.5218, 0.7523], ["O", "1a", 0.3723, 0.1625, 0.935], ["O", "1a", 0.4228, 0.2607, 0.5796], ["O", "1a", 0.4389, 0.0997, 0.2843], ["O", "1a", 0.4418, 0.6811, 0.8387], ["O", "1a", 0.5124, 0.7449, 0.3462], ["O", "1a", 0.5781, 0.4271, 0.235], ["O", "1a", 0.606, 0.9491, 0.7568], ["O", "1a", 0.6721, 0.8542, 0.4429], ["O", "1a", 0.7317, 0.3512, 0.517], ["O", "1a", 0.7362, 0.9147, 0.0938], ["O", "1a", 0.7595, 0.6153, 0.9346], ["O", "1a", 0.8328, 0.2576, 0.0176], ["O", "1a", 0.8366, 0.4562, 0.6717], ["O", "1a", 0.8991, 0.1033, 0.7422], ["O", "1a", 0.9247, 0.3894, 0.164], ["O", "1a", 0.9394, 0.7704, 0.6047]], "relaxed_in": "r²SCAN+U (U = 1.7 eV on Mn and 2.5 eV on Fe)", "starting_structure": "a calculated one from the Alexandria database"}, "values": {"electron_mass_mₑ": 5.2, "electron_masses_by_direction_mₑ": {"at 12° from [01−1]": 3.4, "at 4° from a": 4.7, "at 13° from [1−1−1]": 17}, "electron_density_of_states_mass_mₑ": 4.7, "effective_density_of_conduction_states_at_300_K_per_cm3": 2.6e+20, "conduction_bottom_at": "zone-boundary point k = (0.5, 0, 0)", "distance_to_the_next_conduction_band_of_its_spin_eV": 0.93, "distance_to_the_conduction_bottom_of_the_other_spin_eV": 1.35, "hole_mass_mₑ": 3.5, "hole_masses_by_direction_mₑ": {"at 21° from [1−1−1]": 2.0, "at 20° from [11−1]": 4.4, "at 4° from [101]": 7.9}, "hole_density_of_states_mass_mₑ": 2.4, "effective_density_of_valence_states_at_300_K_per_cm3": 9.4e+19, "valence_top_at": "Γ", "distance_to_the_next_valence_band_of_its_spin_eV": 0.06, "distance_to_the_valence_top_of_the_other_spin_eV": 1.56}, "ground_state": {"method": "r²SCAN+U", "program": "dft", "energy_above_hull_meV_per_atom": 97, "magnetic_order": "ferrimagnetic"}, "notes_on_the_results": {"notes": ["HSE06 puts the conduction bottom at zone-boundary point k = (0.5, 0, 0.5), so the electrons' masses may differ from these.", "The gap of these bands, 0.38 eV, is well under HSE06's, 1.45, but HSE06 can overstate the gaps of such compounds, so either may be the nearer.", "The real crystal may be a metal, without these band edges.", "The remaining notes are on the crystal's structure and ground state.", "The crystal's relaxation began in space group R3 with 36 atoms in the primitive cell, and didn't keep that symmetry."], "on_the_method": {"known_error": "We have no test on magnets or on bands as narrow as its electrons' and holes', whose masses depend strongly on the functional and the U, and whose real carriers often hop as small polarons."}}, "run_times": {"this_property": ["r²SCAN+U single point with band energies, 5 runs (36 atoms, 90 k-points, spin-polarised): from 2.2 min (bands at 63 k-points) to 6.4 min (bands at 320 k-points) on 16 vCPUs (AMD EPYC), summing to 23 min.", "BoltzTraP2, band interpolation and Boltzmann transport (36 atoms, 5 bands, 483 irreducible k-points): 6 s on 4 vCPUs (AMD EPYC).", "Together these used 6.3 vCPU-hours."]}}